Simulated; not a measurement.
{"formula": "Fe2TiO5", "space_group": "Cmcm", "property": "surface energy and band edges", "of": {"face": "(0 0 1)", "termination": "Fe, with O at 0.16 Å beneath it as cut"}, "method": {"name": "r²SCAN+U (U = 2.5 eV on Fe and 1.4 eV on Ti) on a slab, with HSE06 for the band edges that are marked so", "program": "dft", "known_error": "Magnets with a gap are untested, and on ten faces of other crystals ionisation energies were on average 0.8 eV too low in r²SCAN and 0.4 eV off in HSE06, and up to 1.7 and 1.1 too low. No slab in those tests had a U."}, "notes": ["The slab was started in the crystal's magnetic order, and no other was tried at the face.", "The band edges are the crystal's own, and leave out the face's states in the gap.", "The moments are sizes, for each element's outermost atoms, however deep those lie. Each is within a sphere whose radius is about 0.4 of its atom's shortest bond, so a change in that bond at the face changes the value by that alone.", "The cut breaks 21.7 Fe–O (2.02 to 2.16 Å) bonds per nm², for the two new faces together.", "With a U, the d or f electrons at a face may have several states, and no other was sought.", "The slab is bare and stoichiometric. A learned potential (PET-OMat) chose its cut and starting positions, from which r²SCAN+U relaxed it, with its middle held. A reconstruction may have been missed.", "The remaining notes are on the crystal's structure and ground state.", "A real form can lie above another if it is made at high pressure or temperature. DFT can also misrank two forms, as r²SCAN puts rutile above anatase, and hcp Co above bcc.", "In our tests on oxides, the gap in r²SCAN with a U missed measured ones by 0.5 eV on average, and was about as often too wide as too narrow.", "r²SCAN+U can choose the wrong magnetic order, or give one to a crystal that really has none."], "values": {"surface_energy_J_per_m2": 1.15, "ionisation_energy_eV": 5.87, "electron_affinity_eV": 3.28, "ionisation_energy_hse06_eV": 6.5, "electron_affinity_hse06_eV": 2.93, "gap_at_face_eV": 2.18, "empty_surface_states_below_conduction_bottom_eV": 0.41, "tensile_surface_stress_averaged_over_directions_N_per_m": 1.3, "outer_atoms_move_out_from_slab_middle_A": {"Fe": -0.32}, "moment_within_spheres_of_topmost_atoms_μB": {"Fe": 3.69}, "their_moment_within_spheres_in_the_crystal_μB": {"Fe": 3.9}}, "structure": {"cell": {"a": 3.734, "b": 9.875, "c": 9.945}, "sites": [["Fe", "8f", 0, 0.14, 0.0623], ["Ti", "4c", 0, 0.8191, 0.25], ["O", "4c", 0, 0.2527, 0.25], ["O", "8f", 0, 0.0474, 0.6188], ["O", "8f", 0, 0.3064, 0.5783]], "relaxed_in": "r²SCAN+U (U = 2.5 eV on Fe and 1.4 eV on Ti)", "starting_structure": "a calculated one from the Materials Project", "slab": {"atoms": 96, "thickness_A": 29.8, "surface_cell": {"a": 5.28, "b": 7.45, "gamma": 110.6}}}, "ground_state": {"method": "r²SCAN+U", "program": "dft", "energy_above_hull_meV_per_atom": 28, "magnetic_order": "antiferromagnetic"}, "notes_on_the_results": {"notes": ["The remaining notes are on the crystal's structure and ground state.", "Another structure of this formula, one from the Materials Project in space group Cmc2_1, lies 9 meV per atom below the crystal."]}, "run_times": {"this_property": ["The learned potential PET-OMat, first guess at the structure, which DFT may not use (32 atoms): 13 s on 4 vCPUs (AMD EPYC).", "The learned potential PET-OMat, screening and relaxations of candidate slabs, 6 runs: from 8 s (at most 96 atoms) to 9.2 min (at most 200 atoms, 7 faces) on 16 vCPUs (AMD EPYC), summing to 20 min.", "r²SCAN+U relaxation in a fixed cell, 8 runs (spin-polarised, cell with vacuum): from 42 s (64 atoms, 8 k-points, 6 steps) to 11 min (288 atoms, 2 k-points, 5 steps) on 16 vCPUs, summing to 36 min.", "r²SCAN+U single point, 13 runs (spin-polarised): from 14 s (32 atoms, 48 k-points) to 15 min (288 atoms, 6 k-points, cell with vacuum) on 16 vCPUs, summing to 43 min.", "r²SCAN+U single point with band energies, 5 runs (spin-polarised): from 10 s (32 atoms, 24 k-points, bands at 1 k-point) to 21 min (288 atoms, 6 k-points, bands at 9 k-points, cell with vacuum) on 16 vCPUs, summing to 46 min.", "HSE06 single point with band energies (32 atoms, 24 k-points, bands at 1 k-point, spin-polarised): 93 s on 16 vCPUs (AMD EPYC).", "HSE06 single point, 2 runs (64 atoms, 6 k-points, spin-polarised, cell with vacuum): 3.4 to 5.3 min each on 16 vCPUs (Intel Xeon).", "Together these used 41 vCPU-hours.", "These runs were for 4 cuts of its faces together."]}}